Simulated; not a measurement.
{"formula": "WO3", "space_group": "Pbcm", "property": "Bader charges", "method": {"name": "r²SCAN, with Bader's analysis of the density", "program": "our DFT code", "known_error": "In our tests on over 100 crystals, our DFT code's and VASP's mean charges of an element differed by 0.01 e in the median, and by about 0.3 e at most, in perchlorates, where our DFT code's match a calculation with all the electrons."}, "notes": ["Sites are numbered by element in the order of the structure's list, and are given only where an element's atoms differ by 0.05 e or more.", "A Bader charge is not an oxidation state: in a salt it's usually smaller, and in an alloy it also counts how the atoms share the space.", "Our own script averages the atoms' charges, and gives any maximum of the density on a bond between two like atoms of a non-metal or metalloid to those atoms.", "The values leave out spin–orbit coupling.", "The remaining notes are on the crystal's structure and ground state.", "The gap in r²SCAN is typically 20 to 30% too narrow, by our tests."], "structure": {"cell": {"a": 3.907, "b": 7.673, "c": 7.45}, "sites": [["W", "4d", 0.0608, 0.0298, 0.25], ["O", "4a", 0, 0, 0], ["O", "4d", 0.0076, 0.2598, 0.25], ["O", "4d", 0.4906, 0.5132, 0.25]], "relaxed_in": "r²SCAN", "starting_structure": "a calculated one from the Materials Project"}, "values": {"mean_charges_e": {"W": 3.19, "O": -1.06}, "charges_of_unlike_sites_e": {"O1": -1.11, "O2": -1.05, "O3": -1.03}, "mean_basin_volumes_Å3": {"W": 9.0, "O": 15.0}}, "ground_state": {"method": "r²SCAN", "program": "our DFT code", "energy_above_hull_meV_per_atom": 0, "magnetic_order": "none"}, "notes_on_the_results": {"notes": ["The basins leave out 4% of the cell, where the density is under 0.001 electrons per bohr³."]}, "run_times": {"this_property": ["Our DFT code, r²SCAN single point with Bader charges (16 atoms, 200 k-points): 30 s on 4 vCPUs (Intel Xeon)."]}}